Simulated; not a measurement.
{"formula": "Rb2ZnCoF6", "space_group": "Fm-3m", "property": "band gap", "method": {"name": "HSE06, without phonons or spin–orbit coupling", "program": "dft", "known_error": "In our tests on 44 magnetic insulators of 3d metals, HSE06 missed the measured gap, mostly an edge of absorption, by 0.7 eV on average, and was usually too wide."}, "notes": ["Whether the gap is direct is judged in the zone of the magnetic cell, which is twice as large as the crystal's primitive cell and folds its bands.", "Excitations within a partly filled d shell can absorb light far below this gap.", "The remaining notes are on the crystal's structure and ground state.", "r²SCAN+U can choose the wrong magnetic order, or give one to a crystal that really has none.", "With a U, an order of the d orbitals can distort a crystal far more than it really does."], "structure": {"cell": {"a": 8.232}, "sites": [["Rb", "8c", 0.25, 0.25, 0.25], ["Zn", "4a", 0, 0, 0], ["Co", "4b", 0.5, 0.5, 0.5], ["F", "24e", 0.2491, 0, 0]], "relaxed_in": "r²SCAN+U (U = 2.3 eV on Co)", "starting_structure": "a calculated one from the Alexandria database"}, "values": {"band_gap_eV": 5.17, "gap_type": "indirect, but nearly direct", "least_direct_gap_eV": 5.19, "sizes_of_the_largest_moments_within_atomic_spheres_μB": {"Co": 2.67}}, "ground_state": {"method": "r²SCAN+U", "program": "dft", "energy_above_hull_meV_per_atom": 2, "band_gap_eV": 3.98, "magnetic_order": "antiferromagnetic"}, "notes_on_the_results": {"notes": ["The remaining notes are on the crystal's structure and ground state.", "The crystal's relaxation began in space group I4/mmm with 10 atoms in the primitive cell, and ended within 0.03 Å of the higher symmetry of space group Fm-3m."]}, "run_times": {"this_property": ["HSE06 single point with band energies (20 atoms, 24 k-points, bands at 4 k-points, spin-polarised): 96 s on 16 vCPUs (Intel Xeon)."]}}